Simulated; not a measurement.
{"formula": "Sr6TiO8", "space_group": "Fm-3m", "property": "point defect", "of": {"defect": "interstitial Ti"}, "method": {"name": "r²SCAN supercell at one k-point, searched from several starting structures in PBEsol, relaxed in VASP, given its energies by single points in our DFT code, corrected for its size, and set against HSE06's band edges", "program": "VASP 6.6.1 for the supercells' structures, with our DFT code for their energies, our DFT code for the band edges and the permittivity, and pydefect 0.10.1 for the correction", "known_error": "This sort of defect wasn't checked systematically, but donors' levels deeper than 0.1 eV were 0.4 eV from measured ones on average, and anion vacancies' 0.6 eV; formation energies were 0.5 eV off for Schottky and Frenkel pairs, nearly all in halides, and a like calculation of neutral oxygen vacancies was 0.8 eV off. All those tests but the oxygen vacancies' had VASP's energies for the supercells, and not our DFT code's. The cells weren't relaxed again in our DFT code, which would usually change the energies only slightly. A capture's relaxation and emission peak are more sensitive to that."}, "notes": ["Charges from +4 to +2 were calculated, in a supercell of 60 atoms whose images lie 10.0 Å apart. There, at one mean-value k-point, away from Γ, VASP relaxed eight defect structures with PBEsol, and then, with r²SCAN, the best at each charge that the defect held. A relaxation stops, often at its first step in the second functional, once it is predicted to gain under 4 meV more in the first or 8 meV in the second, and that gain is counted. One that runs out of steps may have up to 50 meV left. The size correction (after Kumagai and Oba) uses a static permittivity of 21.", "Where Ti has a partly filled d or f shell, its levels are less sure, since r²SCAN misplaces such a shell.", "The remaining notes are on the crystal's structure and ground state.", "In a wide-gap oxide of Ti, V, Nb, Ta, Mo or W, the gap in r²SCAN is typically 0 to 15% below the measured edge of absorption, by our tests."], "caution": "Some of these results are doubtful; see the notes after them.", "structure": {"cell": {"a": 10.024}, "sites": [["Sr", "24d", 0, 0.25, 0.25], ["Ti", "4a", 0, 0, 0], ["O", "8c", 0.25, 0.25, 0.25], ["O", "24e", 0.203, 0, 0]], "relaxed_in": "r²SCAN", "starting_structure": "a guess, made by putting other elements into a structure that a learned potential had relaxed, and scaling its cell"}, "values": {"host_band_gap_eV": 4.75, "stable_charges": [4, 3, 2, 1], "further_charges_may_be_stable": true, "transition_levels": [{"charges": "+4/+3", "above_valence_band_eV": 2.43, "below_conduction_band_eV": 2.32}, {"charges": "+3/+2", "above_valence_band_eV": 3.73, "below_conduction_band_eV": 1.01}, {"charges": "+2/+1", "above_valence_band_eV": null, "below_conduction_band_eV": null}], "formation_energy_with_fermi_level_at_valence_band_top_eV": {"+4": -13.24, "+3": -10.81, "+2": -7.08, "+1": null}, "formation_energy_with_fermi_level_in_mid_gap_eV": -3.75, "growth_for_these_energies": {"favours_the_defect": "most", "chemical_potentials_from_elements_at_0_K_eV": {"Ti": -0.14}, "in_equilibrium_with": ["the phases into which the crystal would decompose, in its place", "solid SrO from the Materials Project", "solid Sr₂TiO₄ from the Materials Project", "solid Ti₃O from the Materials Project"]}, "opposite_growth": {"chemical_potentials_from_elements_at_0_K_eV": {"Ti": -9.32}, "in_equilibrium_with": ["the phases into which the crystal would decompose, in its place", "O₂ gas at 1000 K and 1 bar", "solid SrO from the Materials Project", "solid Sr₂TiO₄ from the Materials Project"], "adds_to_formation_energy_eV": 9.18}, "unpaired_electrons": {"+4": 0, "+3": 1, "+2": 0}, "capture_of_a_carrier": {"charge_before": 3, "captures": "hole", "zero_phonon_line_eV": 2.43, "relaxation_energy_eV": 1.08, "mean_phonon_energy_meV": 59, "huang_rhys_factor": 18.3, "classical_barrier_to_nonradiative_capture_eV": 0.42, "emission_peak_if_radiative_eV": 1.35, "emission_width_at_300_K_eV": 0.66}}, "ground_state": {"method": "r²SCAN", "program": "our DFT code", "energy_above_hull_meV_per_atom": 74, "magnetic_order": "none"}, "notes_on_the_results": {"notes": ["Aligned by the mean electrostatic potential, HSE06's valence-band top lies 0.73 eV below r²SCAN's, and its conduction-band bottom 0.30 eV above r²SCAN's, whose gap is 3.71 eV with the supercell's settings. Unless it is said below, a deep level stays put while those edges move, so its depth changes by that edge's shift.", "The formation energies and levels are from single points in our DFT code with r²SCAN, at the same k-point, on the structures that VASP relaxed: the perfect cell's and the defect's at charges of +4, +3 and +2. The elements' energies are our DFT code's too, as the chemical potentials are. The structures, the spins, the orbitals that decide which states count, the band masses and the relaxation that follows a capture are VASP's. So are r²SCAN's own gap and band edges above, and the energy by which the perfect crystal traps a carrier, which therefore compares only roughly with the energies here.", "The level (+2/+1) isn't settled: at a charge of +1, its electron might trap itself in so polar a crystal, and no distortion that would trap it was calculated. It isn't known whether the defect can turn negative.", "At a charge of +4, it has 3 O at 1.79 Å, and 3 O atoms have moved 1.1 Å towards it. At a charge of +3, with one unpaired electron and 80% of the atoms' spin on one Ti, it has 3 O at 1.83 Å, and 3 O atoms have moved 1.0 Å towards it. At a charge of +2, it has 3 O at 1.85 Å, and 3 O atoms have moved 1.0 Å towards it.", "These energies put the crystal 74 meV per atom above its competing phases of other formulas, so it is taken as level with them, which narrows the chemical potentials' range or fixes them. From its element at 0 K, whatever else that would form, it costs 0.14 eV less.", "At a charge of +3 the defect can capture a hole from the valence-band top, which frees 2.43 eV. The atoms then move, by 2.6 amu^½ Å in mass-weighted distance, and give 1.08 eV to phonons, so the emission peaks at 1.35 eV. Of that relaxation, 0.42 eV is the correction for the cell's size, mostly for the ions' polarisation beyond it. The motion and its forces are only those within the cell. By the forces that set off that motion, the phonons' mean energy is 59 meV, and so the Huang–Rhys factor is 18. That makes the band 0.59 eV wide at half its height in the cold, and 0.66 eV at 300 K. The two states' parabolas cross 0.42 eV up, which is the classical barrier to capture without light. Any error in HSE06's gap passes into these energies. Stiff modes rule the phonons' mean energy, so the Huang–Rhys factor is a lower bound. This isn't the light of a transition within Ti's own d or f shells, which wasn't calculated. The hole is taken from its band's edge, though by this method it first traps itself in this crystal, by 0.67 eV, which would lower the zero-phonon line by as much. In our tests in GaN, this method's emission peaks were 0.15 to 0.9 eV too low.", "These further numbers aren't settled. With a calculated band mass of 0.81 free-electron masses, a hydrogen-like model would bind the electron at a charge of +1 by roughly 0.1 eV.", "Whether a charge more negative than +1 is stable isn't known, since that turns on an energy that this method can't give.", "These numbers aren't settled, and are only for information. With the Fermi level at the valence-band top, the formation energy came out at −2.43 eV or less at a charge of +1 and 2.29 eV or less at 0. A bound isn't a run's energy, but that of the next charge with a weakly bound carrier added.", "O₂ is taken as no richer than at 1000 K and 1 bar, and all else is at 0 K. With the Fermi level less than 3.60 eV above the valence-band top its energy is below zero, so it would form until it had pushed the Fermi level back. No growth is in equilibrium with so unstable a crystal. Its own atoms' chemical potentials are on average 0.07 eV higher than those that are used, and one element's may be many times that, which would shift the formation energies, but not the levels.", "The size correction reaches 2.1 eV, so the energy at a charge of +4 is less sure. Each charge's spin was chosen at a k-point that splits degenerate levels, and in PBEsol unless another came close there, so a higher one may be the true one. Only its likeliest places were calculated, so a lower one may have been missed. Only the nearest neighbours are listed, so longer bonds may be left out. In such a compound of Ti, HSE06's gap may be too wide as well as too narrow, and the levels' depths err with it. The edges' error also passes into the formation energies of charged states, and of those with a shallow or localised carrier."]}, "run_times": {"this_property": ["Our DFT code, r²SCAN single point (15 atoms, 4×4×4 k-mesh): 6 s on 4 vCPUs (AMD EPYC).", "Our DFT code, HSE06 single point with band energies (15 atoms, 3×3×3 k-mesh, bands at 1 k-point): 20 s on 16 vCPUs (AMD EPYC).", "Our DFT code, r²SCAN single point with band energies (15 atoms, 4×4×4 k-mesh, bands at 4 k-points): 7 s on 4 vCPUs (AMD EPYC).", "Our DFT code, r²SCAN DFPT Γ-point phonons, permittivity and Born charges with their ground state (15 atoms, 4×4×4 k-mesh, further k-points of its own for the field's response): 46 s on 16 vCPUs (AMD EPYC).", "pydefect, finite-size charge corrections, 13 runs: 2 to 3 s each on 4 vCPUs (AMD EPYC), summing to 30 s.", "Our DFT code, r²SCAN single point, 4 runs (1 k-point): from 22 s (60 atoms) to 89 s (61 atoms, spin-polarised, charged cell) on 4 vCPUs (Intel Xeon), summing to 3.6 min.", "Its runs, timed or not, include those on the perfect crystal, and any on an element, but not those behind its hull of competing phases."]}}